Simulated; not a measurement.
{"material": "In(101) on AlPO₄(10−12) (berlinite structure)", "family": "metal films on oxides and halides", "design": {"metal": "In(101)", "substrate": "AlPO4(10-12)"}, "interface": "In(101) on AlPO₄(10−12) (berlinite structure)", "metal_structure": "body-centred tetragonal", "model": "A clean film on a clean face, at 0 K. It is strained to a common cell with at least six of its atoms to a layer, and never to a smaller one or a multiple of that, even where the two lattices match, so it usually meets the face at many different sites. The work of adhesion is the work to part them, or twice the metal's surface energy if that is less. The contact angle follows from it by the Young–Dupré equation.", "method": "r²SCAN+rVV10 with PAW, in the DFT code. The learned potential PET-MAD searched for the face's reconstruction and the film's placing, and DFT relaxed the lowest that it found, with the ceramic's lower half held and the film's outer layers rigid. There is no dipole correction. The search had left different reconstructions on the slab's top and its underside, and the film was laid on each. The first is the top's, and the second is the underside's, copied to the top. The work is counted from the more stable interface, which is the second, to the lower of the two bare slabs and of the two free films. The structures, the distances and the work before the sides relax are that interface's. The ceramic's surface energy is that of a slab with the lower of those two reconstructions on both sides, by r²SCAN+rVV10, with its own PAW datasets and a smooth cutoff centred on 540 eV. Each material's crystal, the ceramic's surface energy and the metal's were calculated once beforehand, and aren't among this design's timed runs. The crystals are from the DFT code, and a surface energy whose method isn't given above is from the DFT code.", "check_against_measurements": {"summary": "The work of adhesion was compared with published wetting, mostly read at second hand (Harding 1970, Ogino 1973, Li 1992, Gladkikh 2015, and others). Nearly all is of liquid drops, whose works were divided by 0.78, the median ratio of the liquids' measured tensions to the calculated surface energies. On 46 pairs, changes were 0.73 J/m² off, against 0.84 for predicting none, but changes of substrate alone were no better than predicting none, and Fe, Co and Ni on silica came out about 1 J/m² too low. So the least change is supported only for a change of metal. A single contact angle, fitted to all pairs, does better, at 0.60. Pairs that reacted in the laboratory were left out, though some are allowed here, such as Ti on MgO. The angle was not scored, and the height and the barrier are unchecked. Three pairs that were found later, on Y₂O₃ and BaTiO₃, were missed by 0.4 to 0.6 J/m², and leave those figures nearly as they are. Only 16 of the listed crystals were compared, so the rest are unchecked, as are films of Sb, Bi and compounds.", "properties": {"work of adhesion": {"bar": "missed, with an error in a change of 0.73 J/m² where at most 0.45 was allowed, and 73% of signs right where 80% were needed", "least_change_taken_as_resolved": "0.8 J/m²"}}, "failed": {"a work of adhesion's change between two substrates": "an error in a change of 0.68 J/m², against a bar of 0.45 and 0.60 for predicting no change"}}, "known_limit": "The work to part is the strained film's, while the metal's surface energy is the unstrained one. The contact angle, the cap on the work of adhesion and any interface energy therefore mix the two, and may be biased where the strain changes the film's area by over 5%, as it does in this cell. The size of that bias wasn't calculated.", "caution": "Some of these results are doubtful; see the notes after them.", "work_of_adhesion_J_per_m2": 0.25, "work_to_part_J_per_m2": 0.25, "work_to_part_before_sides_relax_J_per_m2": 0.42, "work_to_part_by_PET_MAD_J_per_m2": 0.16, "given_back_as_sides_relax_J_per_m2": {"film": 0.03, "ceramic": 0.14}, "contact_angle_degrees": null, "metal_surface_energy_J_per_m2": 0.52, "ceramic_surface_energy_mean_of_both_faces_J_per_m2": 1.08, "first_layer_above_highest_ceramic_atom_angstrom": 2.55, "first_layer_to_nearest_ceramic_atom": {"In–O": {"least_angstrom": 2.52, "mean_angstrom": 3.37, "film_atoms": 15, "film_atoms_near_the_least": 2, "near_means_within_angstrom": 0.35}, "In–Al": {"least_angstrom": 2.87, "mean_angstrom": 4.19, "film_atoms": 15, "film_atoms_near_the_least": 1, "near_means_within_angstrom": 0.35}, "In–P": {"least_angstrom": 3.58, "mean_angstrom": 4.26, "film_atoms": 15, "film_atoms_near_the_least": 2, "near_means_within_angstrom": 0.35}}, "in_the_top_angstrom_of_a_cell_of_the_bare_face": "5 O, for the reconstruction under the film", "area_angstrom2": 135.0, "film_principal_strains": [-0.0049, -0.048], "angle_as_laid_between_film_shortest_in_plane_bond_and_face_shortest_repeat_degrees": 59.4, "k_mesh": [3, 2, 1], "electron_barrier_with_HSE06_edges_eV": 2.72, "ceramic_HSE06_gap_on_its_mesh_eV": 7.84, "barrier_range_over_the_middle_atoms_eV": 0.66, "barrier_definition": "The bulk's HSE06 conduction edge, lined up on the electrostatic potential at the slab's middle atoms, less the slab's r²SCAN+rVV10 Fermi level. The range is the span of those atoms' line-ups. That span is between single sites of a thin, relaxed slab, and isn't the mean's error. In 173 test designs the innermost atoms alone moved the mean by at most about 0.25 eV.", "crystals": ["AlPO₄ is indexed in P3221, with a = 4.892 Å, c = 10.889 Å, as DFT relaxed it. It started from the Crystallography Open Database's entry 9006404, which PET-MAD relaxed first."], "structure_relaxed_by_PET_MAD": {"cell_angstrom": [[3.269, -9.221, 0.0], [14.638, 0.0, 0.0], [0.0, 0.0, 31.331]], "elements": ["O", "O", "O", "O", "Al", "Al", "P", "P", "O", "O", "O", "O", "O", "O", "O", "O", "Al", "Al", "P", "P", "O", "O", "O", "O", "O", "O", "O", "O", "P", "P", "Al", "Al", "O", "O", "O", "O", "O", "O", "O", "O", "Al", "Al", "P", "P", "O", "O", "O", "O", "O", "O", "O", "O", "Al", "Al", "P", "P", "O", "O", "O", "O", "O", "O", "O", "O", "P", "P", "Al", "Al", "O", "O", "O", "O", "O", "O", "O", "O", "Al", "Al", "P", "P", "O", "O", "O", "O", "O", "O", "O", "O", "Al", "Al", "P", "P", "O", "O", "O", "O", "O", "O", "O", "O", "P", "P", "Al", "Al", "O", "O", "O", "O", "In", "In", "In", "In", "In", "In", "In", "In", "In", "In", "In", "In", "In", "In", "In", "In", "In", "In", "In", "In", "In", "In", "In", "In", "In", "In", "In", "In", "In", "In", "In", "In", "In", "In", "In", "In", "In", "In", "In", "In", "In", "In", "In", "In", "In", "In", "In", "In", "In", "In", "In", "In", "In", "In", "In", "In", "In", "In", "In", "In"], "positions_angstrom": [[14.556, -4.508, 5.5], [16.19, -9.118, 5.5], [7.607, -4.986, 5.698], [5.972, -0.375, 5.698], [6.12, -4.339, 6.578], [7.754, -8.949, 6.578], [13.408, -4.277, 6.524], [15.042, -8.887, 6.524], [9.631, -3.502, 6.206], [11.266, -8.113, 6.206], [4.038, -7.967, 6.301], [2.404, -3.357, 6.301], [12.474, -5.483, 6.6], [10.839, -0.872, 6.6], [5.075, -5.73, 6.672], [3.44, -1.119, 6.672], [17.453, -9.068, 6.848], [15.818, -4.457, 6.848], [8.536, -4.394, 6.794], [10.171, -9.005, 6.794], [12.492, -3.057, 6.367], [14.127, -7.667, 6.367], [6.528, -7.723, 6.532], [4.894, -3.112, 6.532], [14.327, -4.064, 7.758], [15.962, -8.674, 7.758], [7.432, -3.61, 7.563], [9.066, -8.22, 7.563], [5.172, -7.215, 7.008], [3.538, -2.605, 7.008], [10.898, -2.571, 6.966], [12.533, -7.181, 6.966], [9.191, -5.428, 7.722], [7.557, -0.817, 7.722], [16.612, -5.625, 7.93], [14.977, -1.015, 7.93], [4.978, -7.388, 8.524], [3.343, -2.778, 8.524], [10.481, -2.66, 8.684], [12.116, -7.27, 8.684], [9.054, -5.771, 9.461], [7.42, -1.161, 9.461], [14.74, -1.158, 9.464], [16.375, -5.768, 9.464], [12.875, -5.079, 9.555], [11.241, -0.469, 9.555], [5.719, -4.921, 9.564], [4.084, -0.31, 9.564], [13.861, -2.377, 9.752], [15.496, -6.988, 9.752], [8.105, -7.186, 9.836], [6.471, -2.576, 9.836], [4.72, -6.314, 9.888], [3.085, -1.703, 9.888], [10.406, -1.707, 9.888], [12.04, -6.318, 9.888], [15.644, -4.514, 9.94], [17.279, -9.124, 9.94], [8.135, -4.421, 10.134], [9.769, -9.031, 10.132], [3.075, -5.87, 10.203], [1.44, -1.261, 10.204], [10.627, -5.849, 10.147], [8.992, -1.243, 10.15], [6.693, -3.994, 10.329], [8.328, -8.604, 10.329], [14.025, -4.011, 10.258], [15.659, -8.62, 10.269], [10.908, -2.475, 11.133], [12.532, -7.088, 11.136], [5.177, -7.281, 11.308], [3.545, -2.664, 11.311], [6.374, -4.03, 11.868], [8.007, -8.639, 11.868], [13.716, -3.838, 12.044], [15.36, -8.433, 12.062], [10.568, -2.677, 12.825], [12.191, -7.293, 12.829], [4.92, -7.273, 12.816], [3.295, -2.65, 12.819], [13.931, -1.318, 12.249], [15.579, -5.917, 12.235], [8.928, -6.061, 12.06], [7.292, -1.434, 12.064], [4.172, -8.515, 13.303], [2.559, -3.894, 13.317], [9.63, -4.059, 13.44], [11.27, -8.679, 13.464], [6.277, -2.625, 12.923], [7.899, -7.234, 12.925], [13.551, -2.64, 12.969], [15.185, -7.224, 12.972], [4.069, -6.055, 13.177], [2.437, -1.436, 13.18], [11.191, -5.948, 13.329], [9.571, -1.331, 13.32], [6.275, -7.149, 13.534], [4.653, -2.515, 13.531], [12.148, -2.64, 13.586], [13.776, -7.219, 13.58], [9.709, -5.583, 13.304], [8.083, -0.982, 13.313], [2.39, -5.618, 13.224], [0.751, -1.024, 13.224], [14.632, -2.508, 14.108], [16.243, -7.066, 14.134], [7.289, -1.879, 14.328], [8.892, -6.441, 14.336], [20.703, -13.776, 17.475], [17.666, -12.858, 16.538], [14.455, -12.597, 17.434], [11.359, -11.824, 16.969], [8.232, -11.319, 17.358], [19.739, -10.674, 17.516], [16.54, -10.031, 17.519], [13.458, -9.399, 17.421], [10.346, -8.773, 17.52], [7.145, -8.254, 17.45], [18.651, -7.585, 17.425], [18.845, -16.224, 16.724], [15.788, -15.493, 17.389], [12.441, -15.082, 16.978], [9.344, -14.338, 17.405], [19.035, -14.399, 20.08], [15.968, -13.752, 20.107], [12.76, -13.189, 20.105], [9.682, -12.531, 20.108], [21.162, -11.945, 20.166], [17.978, -11.367, 20.136], [14.816, -10.713, 20.158], [11.696, -10.124, 20.149], [8.542, -9.481, 20.156], [19.998, -8.842, 20.181], [16.843, -8.178, 20.134], [13.753, -7.607, 20.12], [13.875, -16.181, 20.15], [10.752, -15.617, 20.124], [22.239, -14.987, 20.154], [19.12, -14.409, 23.132], [15.975, -13.794, 23.132], [12.829, -13.179, 23.132], [9.683, -12.564, 23.132], [21.176, -11.95, 23.132], [18.03, -11.335, 23.132], [14.885, -10.72, 23.132], [11.739, -10.105, 23.132], [8.594, -9.491, 23.132], [20.086, -8.876, 23.132], [16.941, -8.261, 23.132], [13.795, -7.646, 23.132], [10.65, -7.032, 23.132], [7.504, -6.417, 23.132], [22.266, -15.023, 23.132], [19.305, -12.445, 25.831], [16.16, -11.83, 25.831], [13.014, -11.216, 25.831], [9.868, -10.601, 25.831], [6.723, -9.986, 25.831], [18.215, -9.371, 25.831], [15.07, -8.756, 25.831], [11.924, -8.142, 25.831], [8.778, -7.527, 25.831], [5.633, -6.912, 25.831], [17.126, -6.298, 25.831], [17.249, -14.904, 25.831], [14.104, -14.289, 25.831], [10.958, -13.674, 25.831], [7.812, -13.06, 25.831]]}, "structure_relaxed_by_DFT": {"cell_angstrom": [[3.269, -9.221, 0.0], [14.638, 0.0, 0.0], [0.0, 0.0, 31.331]], "elements": ["O", "O", "O", "O", "Al", "Al", "P", "P", "O", "O", "O", "O", "O", "O", "O", "O", "Al", "Al", "P", "P", "O", "O", "O", "O", "O", "O", "O", "O", "P", "P", "Al", "Al", "O", "O", "O", "O", "O", "O", "O", "O", "Al", "Al", "P", "P", "O", "O", "O", "O", "O", "O", "O", "O", "Al", "Al", "P", "P", "O", "O", "O", "O", "O", "O", "O", "O", "P", "P", "Al", "Al", "O", "O", "O", "O", "O", "O", "O", "O", "Al", "Al", "P", "P", "O", "O", "O", "O", "O", "O", "O", "O", "Al", "Al", "P", "P", "O", "O", "O", "O", "O", "O", "O", "O", "P", "P", "Al", "Al", "O", "O", "O", "O", "In", "In", "In", "In", "In", "In", "In", "In", "In", "In", "In", "In", "In", "In", "In", "In", "In", "In", "In", "In", "In", "In", "In", "In", "In", "In", "In", "In", "In", "In", "In", "In", "In", "In", "In", "In", "In", "In", "In", "In", "In", "In", "In", "In", "In", "In", "In", "In", "In", "In", "In", "In", "In", "In", "In", "In", "In", "In", "In", "In"], "positions_angstrom": [[14.556, -4.508, 5.5], [16.19, -9.118, 5.5], [7.607, -4.986, 5.698], [5.972, -0.375, 5.698], [6.12, -4.339, 6.578], [7.754, -8.949, 6.578], [13.408, -4.277, 6.524], [15.042, -8.887, 6.524], [9.631, -3.502, 6.206], [11.266, -8.113, 6.206], [4.038, -7.967, 6.301], [2.404, -3.357, 6.301], [12.474, -5.483, 6.6], [10.839, -0.872, 6.6], [5.075, -5.73, 6.672], [3.44, -1.119, 6.672], [17.453, -9.068, 6.848], [15.818, -4.457, 6.848], [8.536, -4.394, 6.794], [10.171, -9.005, 6.794], [12.492, -3.057, 6.367], [14.127, -7.667, 6.367], [6.528, -7.723, 6.532], [4.894, -3.112, 6.532], [14.327, -4.064, 7.758], [15.962, -8.674, 7.758], [7.432, -3.61, 7.563], [9.066, -8.22, 7.563], [5.172, -7.215, 7.008], [3.538, -2.605, 7.008], [10.898, -2.571, 6.966], [12.533, -7.181, 6.966], [9.191, -5.428, 7.722], [7.557, -0.817, 7.722], [16.612, -5.625, 7.93], [14.977, -1.015, 7.93], [4.978, -7.388, 8.524], [3.343, -2.778, 8.524], [10.481, -2.66, 8.684], [12.116, -7.27, 8.684], [9.054, -5.771, 9.461], [7.42, -1.161, 9.461], [14.74, -1.158, 9.464], [16.375, -5.768, 9.464], [12.875, -5.079, 9.555], [11.241, -0.469, 9.555], [5.719, -4.921, 9.564], [4.084, -0.31, 9.564], [13.861, -2.377, 9.752], [15.496, -6.988, 9.752], [8.105, -7.186, 9.836], [6.471, -2.576, 9.836], [4.72, -6.314, 9.888], [3.085, -1.703, 9.888], [10.406, -1.707, 9.888], [12.04, -6.318, 9.888], [15.644, -4.514, 9.94], [17.279, -9.124, 9.94], [8.136, -4.412, 10.095], [9.767, -9.025, 10.101], [3.083, -5.864, 10.153], [1.445, -1.263, 10.175], [10.628, -5.838, 10.119], [8.992, -1.233, 10.123], [6.694, -3.995, 10.331], [8.326, -8.606, 10.335], [14.026, -4.011, 10.293], [15.659, -8.618, 10.303], [10.897, -2.483, 11.119], [12.525, -7.091, 11.122], [5.141, -7.253, 11.313], [3.641, -2.612, 11.265], [6.396, -4.045, 11.86], [8.019, -8.637, 11.863], [13.705, -3.848, 12.041], [15.343, -8.451, 12.036], [10.582, -2.661, 12.831], [12.21, -7.296, 12.835], [4.89, -7.259, 12.83], [3.314, -2.67, 12.766], [13.975, -1.325, 12.25], [15.678, -5.955, 12.517], [8.914, -6.05, 12.027], [7.269, -1.445, 12.022], [4.222, -8.547, 13.303], [2.574, -3.921, 13.136], [9.637, -4.053, 13.396], [11.24, -8.677, 13.4], [6.286, -2.646, 12.934], [7.906, -7.233, 12.937], [13.584, -2.641, 12.975], [15.231, -7.322, 13.07], [4.011, -6.098, 13.237], [2.458, -1.449, 13.122], [11.198, -5.934, 13.257], [9.562, -1.308, 13.242], [6.277, -7.104, 13.497], [4.662, -2.533, 13.513], [12.164, -2.618, 13.564], [13.774, -7.305, 13.585], [9.716, -5.576, 13.261], [8.072, -0.978, 13.258], [2.377, -5.602, 13.733], [0.777, -1.049, 13.295], [14.655, -2.554, 14.102], [16.211, -7.431, 14.26], [7.304, -1.869, 14.289], [8.919, -6.434, 14.3], [20.648, -14.1, 16.484], [17.568, -13.505, 16.785], [14.397, -12.785, 16.886], [11.208, -12.09, 16.929], [8.023, -11.589, 16.922], [19.582, -11.016, 16.992], [16.473, -10.408, 16.943], [13.298, -9.706, 16.882], [10.091, -9.016, 16.972], [6.991, -8.49, 16.828], [18.547, -7.921, 16.907], [18.679, -16.613, 16.647], [15.47, -15.852, 16.879], [12.278, -15.17, 16.974], [9.156, -14.58, 16.686], [18.908, -14.511, 19.535], [15.749, -13.868, 19.613], [12.545, -13.182, 19.688], [9.373, -12.58, 19.648], [20.87, -12.003, 19.683], [17.742, -11.433, 19.676], [14.594, -10.771, 19.629], [11.423, -10.114, 19.673], [8.261, -9.481, 19.662], [19.794, -8.884, 19.637], [16.661, -8.322, 19.668], [13.537, -7.696, 19.622], [13.625, -16.253, 19.685], [10.426, -15.612, 19.621], [21.952, -14.987, 19.46], [19.206, -14.451, 22.601], [16.06, -13.837, 22.601], [12.914, -13.222, 22.601], [9.769, -12.607, 22.601], [21.261, -11.992, 22.601], [18.116, -11.378, 22.601], [14.97, -10.763, 22.601], [11.825, -10.148, 22.601], [8.679, -9.533, 22.601], [20.172, -8.919, 22.601], [17.026, -8.304, 22.601], [13.88, -7.689, 22.601], [10.735, -7.074, 22.601], [7.589, -6.46, 22.601], [22.351, -15.066, 22.601], [19.39, -12.488, 25.301], [16.245, -11.873, 25.301], [13.099, -11.258, 25.301], [9.954, -10.643, 25.301], [6.808, -10.029, 25.301], [18.301, -9.414, 25.301], [15.155, -8.799, 25.301], [12.009, -8.184, 25.301], [8.864, -7.57, 25.301], [5.718, -6.955, 25.301], [17.211, -6.34, 25.301], [17.335, -14.947, 25.301], [14.189, -14.332, 25.301], [11.043, -13.717, 25.301], [7.898, -13.102, 25.301]]}, "notes_on_the_results": {"warnings": ["The face's reconstructions come from short searches, so the film or the bare face may prefer yet another."], "why_null": "Values of contact_angle_degrees that aren't known to be sound are left out."}, "run_times": ["search of a film's placings with PET-MAD (168 atoms): 379 s on 16 vCPUs (AMD EPYC).", "r²SCAN+rVV10 relaxation of a slab, 5 runs (60 to 168 atoms): 34 to 1,619 s each on 16 vCPUs (AMD EPYC).", "r²SCAN+rVV10 single point of a bare slab, 2 runs (108 atoms): 71 to 81 s each on 16 vCPUs (Intel Xeon).", "r²SCAN+rVV10 single point of a bare film in the DFT code, 2 runs (60 atoms): 71 to 74 s each on 16 vCPUs (Intel Xeon).", "r²SCAN+rVV10 single point of a joined cell, 2 runs (168 atoms): 188 to 233 s each on 16 vCPUs (Intel Xeon).", "r²SCAN+rVV10 single point of a crystal (18 atoms): 4 s on 16 vCPUs (AMD EPYC).", "HSE06 single point of a crystal (18 atoms): 16 s on 16 vCPUs (Intel Xeon).", "search of a film's placings with PET-MAD (168 atoms): 236 s on 16 vCPUs (Intel Xeon).", "r²SCAN+rVV10 relaxation of a joined cell (168 atoms): 3,198 s on 16 vCPUs (Intel Xeon).", "r²SCAN+rVV10 relaxation of a bare slab, 2 runs (108 atoms): 274 to 349 s each on 16 vCPUs (Intel Xeon).", "r²SCAN+rVV10 relaxation of a bare film in the DFT code, 2 runs (60 atoms): 56 to 308 s each on 16 vCPUs (AMD EPYC, Intel Xeon)."]}